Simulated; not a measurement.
{"formula": "CsCeCo2F8", "space_group": "R-3", "property": "effective masses", "method": {"name": "r²SCAN+U without spin–orbit coupling or phonons, as the bare bands' conductivity masses, averaged over each edge's carriers at 300 K", "program": "The DFT code and BoltzTraP2 26.3.1", "known_error": "Our tests don't cover masses that fail their checks, or that are from a gap under 0.1 eV."}, "notes": ["Values are capped at 50 mₑ. A heavier mass is only rough, and the interpolation's noise can make it far too light.", "These masses can depend strongly on the U, and with the same U two codes differed by a quarter in one of our tests. Real carriers in such a crystal may hop as small polarons, which are left out.", "The remaining notes are on the crystal's structure and ground state.", "In our tests on five chlorides and bromides, the gap in r²SCAN with a U was up to 1.5 eV too narrow. We have tested no fluoride, whose gap may be several eV too narrow.", "r²SCAN+U can choose the wrong magnetic order, or give one to a crystal that really has none."], "caution": "Some of these results are doubtful; see the notes after them.", "structure": {"cell": {"a": 6.475, "c": 17.183}, "sites": [["Cs", "3a", 0, 0, 0], ["Ce", "3b", 0, 0, 0.5], ["Co", "6c", 0, 0, 0.2467], ["F", "6c", 0, 0, 0.3581], ["F", "18f", 0.0366, 0.3908, 0.884]], "relaxed_in": "r²SCAN+U (U = 1 eV on Ce and 2.3 eV on Co)", "starting_structure": "a calculated one from the Alexandria database"}, "values": {"electron_mass_mₑ": null, "hole_mass_mₑ": null}, "ground_state": {"method": "r²SCAN+U", "program": "dft", "energy_above_hull_meV_per_atom": 135, "magnetic_order": "antiferromagnetic"}, "notes_on_the_results": {"notes": ["Carrier masses, by BoltzTraP2 on the DFT code's bands in r²SCAN+U without spin–orbit coupling, whose gap is 2.08 eV. They are averaged over the carriers in all of a band edge's valleys at 300 K, with one relaxation time. The figures in these notes are only a guide, and aren't given as values.", "Electrons: 2700 mₑ in the ab plane and 68000 along c, with a harmonic mean of 4000. Their density-of-states mass, with all bands and valleys, is 47.3 mₑ. At the edge's own wavevector, the next band of its spin lies 0.01 eV higher. Among the states within 0.1 eV of the edge, that vertical distance falls to zero.", "Holes: over 100000 mₑ in all directions. Their density-of-states mass, with all bands and valleys, is 32.7 mₑ. At the edge's own wavevector, the next band of its spin lies 2.17 eV lower. Among the states within 0.1 eV of the edge, that vertical distance falls to about 2.13 eV.", "The magnetic cell is twice as large as the crystal's primitive cell. That folds the bands, so the next band can be the same one, brought from another wavevector.", "The interpolation failed our checks on a uniform k-mesh of 196 points, so these masses are from one of 2,916, with any finer points near the band edges.", "These masses aren't settled, since they fail our usual checks: the holes' interpolated slopes are too far from the calculated ones.", "The remaining notes are on the crystal's structure and ground state.", "The crystal's relaxation moved far from the starting structure."]}, "run_times": {"this_property": ["r²SCAN+U single point with band energies, 31 runs (24 atoms, 108 k-points, spin-polarised): from 21 s (bands at 2 k-points) to 18 min (bands at 668 k-points) on 16 vCPUs, summing to 1.9 h.", "BoltzTraP2, band interpolation and Boltzmann transport, 3 runs (24 atoms, 22 bands): from 6 s (43 irreducible k-points) to 30 s (510 irreducible k-points) on 4 vCPUs (AMD EPYC), summing to 45 s.", "BoltzTraP2, band interpolation and Boltzmann transport (24 atoms, 22 bands, 1,379 irreducible k-points): 11 min on 32 vCPUs (Intel Xeon).", "Together these used 37 vCPU-hours."]}}